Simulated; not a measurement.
{"formula": "Ti2MoSn", "space_group": "Cmcm", "property": "Mössbauer parameters", "of": {"nucleus": "119Sn"}, "method": {"name": "r²SCAN", "program": "our DFT code", "known_error": "In our tests its isomer shifts missed 27 measured ones by 0.12 mm/s on average, and its splittings were typically a quarter off, and too large for tin(II)."}, "notes": ["The parameters are for atoms at rest. Velocities are for the γ ray of 23.87 keV. The splitting has the sign of eQVzz, for the excited level's tabulated quadrupole moment Q of −132 mb (Stone, IAEA, INDC(NDS)-0833, 2021).", "The isomer shift is against CaSnO₃ or SnO₂, from the density at the nucleus by a straight line that is fitted to the measured shifts of 27 sites. How well it ranks similar crystals hasn't been tested.", "Spin–orbit coupling is left out, which can move the gradients at and beside Sn. In our tests it moved some heavy elements' by next to nothing, and Bi's in Bi₂Se₃ by over half."], "structure": {"cell": {"a": 6.262, "b": 9.515, "c": 4.601}, "sites": [["Ti", "8g", 0.2408, 0.1065, 0.25], ["Mo", "4c", 0, 0.8702, 0.25], ["Sn", "4c", 0, 0.3497, 0.25]], "relaxed_in": "r²SCAN", "starting_structure": "a guess, made by putting other elements into another crystal's structure, and relaxing or resizing it with learned potentials"}, "values": {"sites": {"Sn": {"isomer_shift_mm_per_s": 1.51, "quadrupole_splitting_mm_per_s": 0.16, "Vzz_1e21_V_per_m2": -1.78, "asymmetry": 0.64, "Vzz_axis": "along c"}}}, "ground_state": {"method": "r²SCAN", "program": "our DFT code", "energy_above_hull_meV_per_atom": 0, "magnetic_order": "none"}, "notes_on_the_results": {"notes": ["By Löwdin's projections, Sn's valence shell holds 1.33 s and 3.28 p electrons, of which the p orbital along the axis of Vzz holds 1.13 electrons, and the two across it 1.08 each on average. These counts move charge from anions to cations, so they compare only between sites with like neighbours, and to about 0.03 electron. In our tests an imbalance of under 0.2 electron followed the gradient poorly. In a few test crystals an s electron was worth about +3.6 mm/s of shift, and a p electron −0.4.", "The remaining notes are on the crystal's structure and ground state.", "An estimate puts this formula's other structure higher. It rests on a stored DFT result in ABINIT's r²SCAN, shifted by a fit to the scale of our DFT code's r²SCAN. Only the shift depends on a structure that a learned potential relaxed."]}, "run_times": {"this_property": ["Our DFT code, r²SCAN single point with electric field gradients, 2 runs (8 atoms): 10 s (1,408 k-points) and 21 s (2,808 k-points) on 16 vCPUs (AMD EPYC).", "Our DFT code, r²SCAN single point (8 atoms, 672 k-points): 29 s on 4 vCPUs (AMD EPYC).", "Together these used 10 vCPU-minutes."]}}